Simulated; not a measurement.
{"formula": "GdIn3S6", "space_group": "P2_1/m", "property": "relaxed structure and formation energy", "method": {"name": "r²SCAN", "program": "dft", "known_error": "On compounds other than oxides and halides in our tests, it missed measured formation enthalpies by 0.06 eV per atom and volumes by 1.6% on average. Its competing phases and elements may have used any of our builds. Put on one zero, their energies agreed within 0.13 meV per atom in nine of ten, but about one magnetic run in fifty ended in another state."}, "notes": ["A learned potential took the relaxation's first steps, and DFT finished it. No distortion of lower symmetry was looked for, except any that an order of spins or orbitals brings, so the crystal may be unstable against one.", "The hull is built from a list of measured and predicted phases of these elements, in the same method. Most of those were relaxed by a learned potential and then loosely by DFT, which in a few left the potential's cell as it was.", "A label such as In1 counts that element's sites, in the structure's order.", "Our list of phases has no other structure of this formula, so none was compared.", "The gap in r²SCAN is typically 20 to 30% too narrow, by our tests.", "r²SCAN can choose the wrong magnetic order, or give one to a crystal that really has none."], "caution": "Some of these results are doubtful; see the notes after them.", "values": {"formation_energy_eV_per_atom": -1.138, "energy_above_hull_meV_per_atom": 28, "cohesive_energy_eV_per_atom": 4.03, "band_gap_eV": 1.52, "gap_is_direct": false, "least_direct_gap_eV": 1.69, "density_g_per_cm3": 5.26, "volume_Å3_per_atom": 21.9, "magnetic_order": "ferromagnetic", "kind_of_order_is_decided_in_this_method": false, "net_moment_μB_per_formula_unit": 7.0, "dimensions_of_bonding": 3, "is_polar": false, "nearest_neighbours_Å": {"In–S": 2.54, "Gd–S": 2.77}, "neighbours": {"Gd": "8 S at 2.77 to 3.05 Å", "In1, In2 and In3": "6 S at 2.54 to 2.80 Å [InS₆ octahedron, uneven bonds, angles 79 to 110°]", "S1": "3 In (2 at 2.54 and 1 at 2.55 Å)", "S2": "3 In (2 at 2.56 and 1 at 2.59 Å) and 1 Gd at 3.05 Å", "S3": "4 In (2 at 2.62, 1 at 2.70 and 1 at 2.72 Å)", "S4 and S5": "3 In at 2.61 to 2.72 Å and 2 Gd at 2.92 to 2.93 Å", "S6": "3 Gd (2 at 2.77 and 1 at 2.87 Å) and 2 In at 2.80 Å"}, "shortest_distances_of_other_pairs_Å": {"In–In": 3.74, "Gd–In": 3.74, "Gd–Gd": 3.87}, "lowest_mixture_of_other_formulas": [{"formula": "In2S3", "space_group": "I4_1/amd", "share_of_atoms": 0.667, "formation_energy_eV_per_atom": -0.767, "structure_is_from": "the Materials Project"}, {"formula": "Gd3InS6", "space_group": "Pnnm", "share_of_atoms": 0.333, "formation_energy_eV_per_atom": -1.966, "structure_is_from": "the Materials Project"}], "energy_above_that_mixture_meV_per_atom": 28}, "measured": ["Measured on GdIn3S6 (orthorhombic, Pbam): density 4.54 g/cm³ (directly measured density)."], "structure": {"cell": {"a": 10.883, "b": 3.865, "c": 11.242, "beta": 112.14}, "sites": [["Gd", "2e", 0.2035, 0.25, 0.0524], ["In", "2e", 0.3339, 0.25, 0.4402], ["In", "2e", 0.597, 0.25, 0.1694], ["In", "2e", 0.9823, 0.25, 0.7044], ["S", "2e", 0.1046, 0.25, 0.4514], ["S", "2e", 0.2397, 0.25, 0.7967], ["S", "2e", 0.5612, 0.25, 0.3958], ["S", "2e", 0.5877, 0.25, 0.9275], ["S", "2e", 0.7598, 0.25, 0.7425], ["S", "2e", 0.9631, 0.25, 0.102]], "relaxed_in": "r²SCAN", "before_relaxation": {"source": "a calculated one from the Open Quantum Materials Database", "space_group": "P2_1/m", "cell": {"a": 10.909, "b": 3.89, "c": 11.252, "beta": 111.67}, "sites": [["Gd", "2e", 0.2018, 0.25, 0.0511], ["In", "2e", 0.3336, 0.25, 0.4386], ["In", "2e", 0.5958, 0.25, 0.1687], ["In", "2e", 0.9828, 0.25, 0.703], ["S", "2e", 0.1046, 0.25, 0.4535], ["S", "2e", 0.2397, 0.25, 0.8004], ["S", "2e", 0.5617, 0.25, 0.3965], ["S", "2e", 0.5898, 0.25, 0.928], ["S", "2e", 0.762, 0.25, 0.7449], ["S", "2e", 0.9633, 0.25, 0.1013]]}}, "notes_on_the_results": {"notes": ["The lowest orders that were compared lie within 1 meV per magnetic atom of each other, so in this method the crystal would order only below about 10 K, if at all, unless other pairs of spins couple more strongly.", "Through its 8 S, Gd shares faces with 2 Gd and 1 In, edges with 2 Gd and 6 In, and corners with 6 In. Through its 6 S, In1 shares edges with 1 Gd and 6 In, and corners with 2 Gd and 3 In (In–S–In 119 to 130°). Through its 6 S, In2 shares edges with 3 Gd and 4 In, and corners with 2 Gd and 5 In (In–S–In 119 to 130°). Through its 6 S, In3 shares a face with 1 Gd, edges with 2 Gd and 4 In, and corners with 2 Gd and 2 In (In–S–In 130°).", "The formation energy is relative to ferromagnetic hcp Gd, tetragonal In and orthorhombic S₈.", "The relaxed crystal is itself among the listed phases, one from OQMD.", "The magnetic order is undecided, since the lowest states are too close to rank with confidence.", "The band gap is indirect, from a point near k = (0.43, 0.17, 0.01) to Γ. Both edges of the gap belong to the majority spin. The least direct gap within one spin lies at Γ. Here k is in the reciprocal axes of the conventional cell."]}, "run_times": {"relaxation_and_ground_state": ["The learned potential PET-OMat, first guess at the structure, which DFT may not use (20 atoms): 8 s on 4 vCPUs (Intel Xeon).", "r²SCAN single point, 5 runs (20 atoms, spin-polarised): from 21 s (16 k-points, light settings) to 34 s (24 k-points) on 4 vCPUs (Intel Xeon), summing to 2.1 min.", "r²SCAN single point, 10 runs (spin-polarised): from 9 s (40 atoms, 8 k-points, light settings) to 35 s (20 atoms, 100 k-points) on 16 vCPUs, summing to 2.6 min.", "r²SCAN relaxation (20 atoms, 24 k-points, spin-polarised, 6 steps): 18 s on 16 vCPUs (AMD EPYC).", "r²SCAN single point with band energies, 3 runs (20 atoms, 100 k-points, spin-polarised): from 20 s (bands at 15 k-points) to 58 s (bands at 28 k-points) on 16 vCPUs, summing to 1.8 min.", "Together these used 85 vCPU-minutes."]}}